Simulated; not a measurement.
{"formula": "Zr8In", "space_group": "I4/mmm", "property": "relaxed structure and formation energy", "method": {"name": "r²SCAN", "program": "dft", "known_error": "On alloys and other crystals with few anions or none in our tests, it missed measured formation enthalpies by 0.05 eV per atom and volumes by 1.5% on average. Its competing phases and elements may have used any of our builds. Put on one zero, their energies agreed within 0.13 meV per atom in nine of ten, but about one magnetic run in fifty ended in another state."}, "notes": ["A learned potential took the relaxation's first steps, and DFT finished it. No distortion of lower symmetry was looked for, except any that an order of spins or orbitals brings, so the crystal may be unstable against one.", "The hull is built from a list of measured and predicted phases of these elements, in the same method. Most of those were relaxed by a learned potential and then loosely by DFT, which in a few left the potential's cell as it was.", "In our tests the cohesive energies of 22 transition metals missed by 0.4 eV per atom on average, and a compound carries its elements' errors in proportion.", "The states at the Fermi level are averaged over about 0.1 eV.", "A label such as Zr1 counts that element's sites, in the structure's order.", "The formation energy is relative to ω-Zr (lower in r²SCAN than its usual form) and tetragonal In.", "Our list of phases has no other structure of this formula, so none was compared."], "structure": {"cell": {"a": 9.755, "c": 4.351}, "sites": [["Zr", "8h", 0.3339, 0.3339, 0], ["Zr", "8i", 0.3334, 0, 0], ["In", "2a", 0, 0, 0]], "relaxed_in": "r²SCAN", "before_relaxation": {"source": "a calculated one from the Alexandria database", "space_group": "I4/mmm", "cell": {"a": 9.744, "c": 4.358}, "sites": [["Zr", "8h", 0.3338, 0.3338, 0], ["Zr", "8i", 0.3336, 0, 0], ["In", "2a", 0, 0, 0]]}}, "values": {"formation_energy_eV_per_atom": -0.095, "energy_above_hull_meV_per_atom": 37, "cohesive_energy_eV_per_atom": 5.42, "band_gap_eV": 0.0, "states_at_fermi_level_per_eV_per_atom": 0.96, "unenhanced_sommerfeld_coefficient_mJ_per_K2_per_mol_of_atoms": 2.26, "density_g_per_cm3": 6.78, "volume_Å3_per_atom": 23.0, "magnetic_order": "none", "dimensions_of_bonding": 3, "is_polar": false, "nearest_neighbours_Å": {"Zr–In": 3.16, "Zr–Zr": 3.16}, "neighbours": {"Zr1": "2 In at 3.16 Å and 10 Zr at 3.17 to 3.26 Å [cuboctahedron]", "Zr2": "11 Zr at 3.16 to 3.26 Å and 1 In at 3.25 Å [cuboctahedron]", "In": "12 Zr (8 at 3.16 and 4 at 3.25 Å) [cuboctahedron]"}, "lowest_mixture_of_other_formulas": [{"formula": "Zr", "share_of_atoms": 0.556}, {"formula": "Zr3In", "space_group": "Pm-3m", "share_of_atoms": 0.444, "formation_energy_eV_per_atom": -0.298, "structure_is_from": "the Materials Project"}], "energy_above_that_mixture_meV_per_atom": 37}, "notes_on_the_results": {"notes": ["The relaxed crystal is itself among the listed phases, one from Alexandria.", "No lower state came from starting with parallel or opposed spins."]}, "run_times": {"relaxation_and_ground_state": ["The learned potential PET-MAD, first guess at the structure, which DFT may not use (9 atoms): 12 s on 4 vCPUs (AMD EPYC).", "r²SCAN single point, 12 runs: from 8 s (9 atoms, 160 k-points, light settings) to 25 s (18 atoms, 80 k-points, spin-polarised, light settings) on 4 vCPUs (AMD EPYC), summing to 3.5 min.", "r²SCAN single point, 4 runs (9 atoms, 160 k-points, spin-polarised, light settings): 9 to 15 s each on 16 vCPUs (AMD EPYC), summing to 46 s.", "r²SCAN relaxation (9 atoms, 180 k-points, 6 steps): 21 s on 4 vCPUs (AMD EPYC).", "r²SCAN single point with band energies (9 atoms, 320 k-points, bands at 129 k-points): 9 s on 16 vCPUs (AMD EPYC).", "Together these used 31 vCPU-minutes."]}}